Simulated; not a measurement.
{"formula": "K2Mn3O7", "space_group": "P-1", "property": "effective masses", "method": {"name": "r²SCAN+U without spin–orbit coupling or phonons, as the bare bands' conductivity masses, averaged over each edge's carriers at 300 K", "program": "The DFT code and BoltzTraP2 26.3.1"}, "notes": ["A carrier's mass is the harmonic mean over directions.", "The distance to the next band is the least at one k-point, among the states within 0.1 eV of the edge.", "A density-of-states mass is that of one band with both spins which would hold as many carriers.", "The moments are held in their order, which a real crystal may have lost at 300 K. Another order, even of nearly the same energy, can halve or double a heavy mass.", "Values are capped at 50 mₑ. A heavier mass is only rough, and the interpolation's noise can make it far too light.", "These masses can depend strongly on the U, and with the same U two codes differed by a quarter in one of our tests. Real carriers in such a crystal may hop as small polarons, which are left out.", "Coordinates of k are in the reciprocal axes of the conventional cell.", "The remaining notes are on the crystal's structure and ground state.", "In our tests on oxides, the gap in r²SCAN with a U missed measured ones by 0.5 eV on average, and was about as often too wide as too narrow.", "r²SCAN+U can choose the wrong magnetic order, or give one to a crystal that really has none."], "caution": "Some of these results are doubtful; see the notes after them.", "values": {"electron_mass_mₑ": 4.6, "electron_masses_by_direction_mₑ": {"at 11° from the normal to the ab plane": 3.0, "at 8° from [110]": 4.5, "at 10° from [1−10]": 11}, "electron_density_of_states_mass_mₑ": 5.9, "effective_density_of_conduction_states_at_300_K_per_cm3": 3.6e+20, "conduction_bottom_at": "near k = (0.14, −0.42, 0.42)", "distance_to_the_next_conduction_band_of_its_spin_eV": 0.0, "distance_to_the_conduction_bottom_of_the_other_spin_eV": 0.49, "hole_mass_mₑ": 15, "hole_masses_by_direction_mₑ": {"at 6° from [110]": 9.8, "at 7° from the normal to the ab plane": 13, "at 13° from [1−10]": "over 50"}, "hole_density_of_states_mass_mₑ": 9.5, "effective_density_of_valence_states_at_300_K_per_cm3": 7.3e+20, "valence_top_at": "zone-boundary point k = (0, 0.5, 0)", "distance_to_the_next_valence_band_of_its_spin_eV": 0.0, "distance_to_the_valence_top_of_the_other_spin_eV": 0.53}, "structure": {"cell": {"a": 7.044, "b": 7.626, "c": 7.59, "alpha": 109.89, "beta": 99.71, "gamma": 117.62}, "sites": [["K", "2i", 0.1888, 0.1954, 0.3928], ["K", "2i", 0.2491, 0.2941, -0.027], ["Mn", "2i", 0.1406, 0.6425, 0.4201], ["Mn", "2i", 0.2792, 0.7805, 0.8588], ["Mn", "2i", 0.4231, 0.9192, 0.2786], ["O", "2i", 0.0352, 0.3697, 0.2005], ["O", "2i", 0.1241, 0.7911, 0.2784], ["O", "2i", 0.1823, 0.5246, 0.614], ["O", "2i", 0.2496, 0.9067, 0.6788], ["O", "2i", 0.3562, 0.6897, 0.041], ["O", "2i", 0.3844, 0.0462, 0.1082], ["O", "2i", 0.4584, 0.8009, 0.4582]], "relaxed_in": "r²SCAN+U (U = 1.7 eV on Mn)", "starting_structure": "a guess, made by putting other elements into another crystal's structure, and relaxing or resizing it with learned potentials"}, "ground_state": {"method": "r²SCAN+U", "program": "dft", "energy_above_hull_meV_per_atom": 0, "magnetic_order": "ferromagnetic", "kind_of_order_is_decided_in_this_method": false}, "notes_on_the_results": {"notes": ["Holes, whose edge lies at the zone-boundary point k = (0, 0.5, 0): 9.75 mₑ at 6° from [110], 12.6 at 7° from the normal to the ab plane and 59 at 13° from [1−10], with a harmonic mean of 15.1. Their density-of-states mass, that of one band with both spins which would hold as many carriers as all their valleys do, is 9.45 mₑ. At the edge's own wavevector, the next band of its spin lies 0.13 eV lower. Among the states within 0.1 eV of the edge, that vertical distance falls to zero. The other spin's edge lies about 0.53 eV lower.", "The remaining notes are on the crystal's structure and ground state.", "The crystal's relaxation moved far from the starting structure.", "The magnetic order is undecided, since the lowest states are too close to rank with confidence.", "The gap depends on the order: in r²SCAN+U and on the same k-points, another state, with opposed spins and no net moment, has a gap that is 0.21 eV wider."], "on_the_method": {"known_error": "We have no test on magnets or on bands as narrow as its electrons' and holes', whose masses depend strongly on the functional and the U, and whose real carriers often hop as small polarons."}}, "run_times": {"this_property": ["r²SCAN+U single point with band energies, 6 runs (24 atoms, 180 k-points, spin-polarised): from 43 s (bands at 1 k-point) to 2.2 min (bands at 92 k-points) on 16 vCPUs (Intel Xeon), summing to 10 min.", "BoltzTraP2, band interpolation and Boltzmann transport (24 atoms, 12 bands, 611 irreducible k-points): 13 s on 4 vCPUs (AMD EPYC).", "Together these used 2.7 vCPU-hours."]}}